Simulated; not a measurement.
{"formula": "Pd3Pt4Cu", "space_group": "C2/m", "property": "optical response and colour of a metal", "method": {"name": "r²SCAN", "program": "dft", "known_error": "In our tests on 21 metals, its reflectance near 633 nm missed the measured one by 4 percentage points in the median, but by 19 to 28 in copper, TiN and AuAl₂, and in an earlier test by 38 in VN."}, "notes": ["The spectrum is that of independent particles, without local fields or spin–orbit coupling. The free electrons' damping isn't calculated, but taken as 0.1 eV. The transitions between bands are smeared by 0.1 eV, and their lifetimes, which would smooth peaks and dips, are left out.", "A reflectance is a flat surface's at normal incidence, and the colour is that of its mirror reflection in daylight. They and ε are means over polarisations. The film is free-standing and has that mean ε, and the sunlight is AM1.5G. The sphere is far smaller than the wavelength, and a value for a range is a mean over photon energy.", "The lowest plasmon is taken as the first energy at which ε₁ rises through zero with an ε₂ under 2, or under 5 if that zero is sharp."], "values": {"unscreened_plasma_energy_of_free_electrons_eV": 4.92, "least_unscreened_plasma_energy_over_polarisations_eV": 4.25, "polarisation_of_plasmon_and_onset": "in the direction in which the crystal conducts best", "lowest_plasmon_eV": null, "interband_onset_eV": null, "reflectance_percent": {"450 nm": 68, "550 nm": 73, "633 nm": 76, "650 nm": 76}, "permittivity_at_633_nm": {"ε1": -21, "ε2": 21}, "interband_ε2": {"0.5 eV": 189, "0.75 eV": 94, "1 eV": 56, "1.25 eV": 40, "1.5 eV": 31, "2 eV": 20, "3 eV": 11, "5 eV": 4.4}, "plasmonic_quality_−ε1/ε2_at_633_nm": 0.99, "colour_CIELAB": {"L*": 89, "a*": 0, "b*": 4, "C*": 4}, "sunlight_absorbed_by_an_opaque_piece_percent": 22, "daylight_through_a_10_nm_film_percent": 20, "width_of_hyperbolic_range_eV": 0.0, "absorption_of_a_small_sphere_in_water_um2_per_um3": {"400 to 700 nm": 13, "700 to 1350 nm": 2.3}, "mean_interband_ε2_from_800_to_2500_nm": 71}, "structure": {"cell": {"a": 8.765, "b": 3.862, "c": 7.769, "beta": 116.55}, "sites": [["Pd", "2a", 0, 0, 0], ["Pd", "4i", 0.4969, 0, 0.2569], ["Pt", "4i", 0.2495, 0, 0.3788], ["Pt", "4i", 0.2506, 0, 0.8708], ["Cu", "2c", 0, 0, 0.5]], "relaxed_in": "r²SCAN", "starting_structure": "a calculated one from the Alexandria database"}, "ground_state": {"method": "r²SCAN", "program": "dft", "energy_above_hull_meV_per_atom": 15, "magnetic_order": "none"}, "notes_on_the_results": {"notes": ["The free electrons' plasma energy is 4.92 eV (5.3 along b, 5.2 at 8° from c and 4.3 nearly perpendicular to the bc plane). The plasmon is given for light polarised in the direction in which the crystal conducts best. That polarisation's ε₁ first rises through zero at 7.63 eV, but with an ε₂ of 2.9 that is too damped to count as a plasmon. With such a loss a zero counts only if its width is under a fifth of its energy, and this one's width is 6.01 eV. That polarisation has no plasmon up to 24 eV.", "For light polarised in the direction in which the crystal conducts best, the ε₂ of the transitions between bands is already over 1 at 0.3 eV, the lowest energy that is looked at, so no onset is given.", "At 633 nm, depending on the polarisation, the reflectance runs from 74 to 77%, a contrast of 3 points.", "The absorption of a small sphere of it in water has no strong, clear peak between 0.5 and 5 eV, but rises to 119 μm² per μm³ by 5 eV. The sphere's plasmon needs ε₁ near −3.5 and a small ε₂.", "From 6.94 eV to 7.64 eV, ε₁ is negative for one polarisation and positive for another. But to count as hyperbolic it has to be larger in size than ε₂ in both, and no such range is 0.05 eV wide. Within that stretch it comes nearest at 7.40 eV, where ε is −0.26 + 3.1i along c and 0.26 + 3.0i perpendicular to the bc plane."]}, "run_times": {"this_property": ["r²SCAN single point with independent-particle optics (8 atoms, 480 k-points, 240-point k-mesh for the optics, 146 bands, k·p interpolation between the k-points): 3.9 min on 4 vCPUs (AMD EPYC)."]}}